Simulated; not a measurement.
{"formula": "SrFeF5", "space_group": "P2_1/c", "property": "Bader charges", "method": {"name": "r²SCAN+U (U = 2.5 eV on Fe), with Bader's analysis of the density", "program": "our DFT code", "known_error": "In our tests on over 100 crystals, our DFT code's and VASP's mean charges of an element differed by 0.01 e in the median, and by about 0.3 e at most, in perchlorates, where our DFT code's match a calculation with all the electrons."}, "notes": ["A Bader charge is not an oxidation state: in a salt it's usually smaller, and in an alloy it also counts how the atoms share the space.", "Our own script averages the atoms' charges, and gives any maximum of the density on a bond between two like atoms of a non-metal or metalloid to those atoms.", "The remaining notes are on the crystal's structure and ground state.", "In our tests on five chlorides and bromides, the gap in r²SCAN with a U was up to 1.5 eV too narrow. We have tested no fluoride, whose gap may be several eV too narrow.", "r²SCAN+U can choose the wrong magnetic order, or give one to a crystal that really has none."], "values": {"mean_charges_e": {"Sr": 1.76, "Fe": 2.14, "F": -0.78}, "mean_basin_volumes_Å3": {"Sr": 16.4, "Fe": 7.3, "F": 14.0}}, "structure": {"cell": {"a": 7.048, "b": 7.271, "c": 14.697, "beta": 95.29}, "sites": [["Sr", "4e", 0.0003, 0.1526, 0.1381], ["Sr", "4e", 0.3095, 0.1555, 0.4134], ["Fe", "4e", 0.1893, 0.6829, 0.1247], ["Fe", "4e", 0.4933, 0.6186, 0.3384], ["F", "4e", 0.0036, 0.0117, 0.6081], ["F", "4e", 0.0288, 0.6912, 0.7062], ["F", "4e", 0.0412, 0.6755, 0.5338], ["F", "4e", 0.304, 0.0029, 0.9048], ["F", "4e", 0.3133, 0.1614, 0.2432], ["F", "4e", 0.3167, 0.197, 0.0685], ["F", "4e", 0.3167, 0.5526, 0.2291], ["F", "4e", 0.3428, 0.6687, 0.8499], ["F", "4e", 0.3493, 0.5782, 0.0405], ["F", "4e", 0.3927, 0.6348, 0.6464]], "relaxed_in": "r²SCAN+U (U = 2.5 eV on Fe)", "starting_structure": "a measured one from the Crystallography Open Database"}, "ground_state": {"method": "r²SCAN+U", "program": "our DFT code", "energy_above_hull_meV_per_atom": 0, "magnetic_order": "antiferromagnetic"}, "run_times": {"this_property": ["Our DFT code, r²SCAN+U single point with Bader charges (56 atoms, 60 k-points, spin-polarised): 4.6 min on 16 vCPUs (AMD EPYC)."]}}